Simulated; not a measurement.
{"formula": "Li4CaB10O16(OH)4", "space_group": "Pnc2", "property": "doping limits", "method": {"name": "r²SCAN supercells of the charged native defects, at one k-point, corrected for their size, and set against HSE06's band edges", "program": "VASP 6.6.1, with our DFT code for the band edges and the permittivity, and pydefect 0.10.1 for the correction", "known_error": "Where two crystals' limits differed by 0.75 eV or more, the one with the lower value had reached the higher measured carrier density in 26 of 26 p-type pairs, mostly against three oxides, and 36 of 47 n-type ones, and in wide gaps the limits can be too hopeful by 0.7 eV or more."}, "notes": ["A limit is the Fermi level at which the first of these native defects costs nothing, and says nothing of whether a dopant dissolves or is shallow.", "The remaining notes are on the crystal's structure and ground state.", "The gap in r²SCAN is typically 20 to 30% too narrow, by our tests."], "values": {"host_band_gap_eV": 6.85, "p_type_limit_above_valence_band_eV": null, "n_type_limit_below_conduction_band_eV": null, "growth_for_these_limits": "the best for each doping", "are_only_lower_bounds": true}, "structure": {"cell": {"a": 8.284, "b": 8.793, "c": 9.335}, "sites": [["Li", "4c", 0.1767, 0.057, 0], ["Li", "4c", 0.3246, 0.5464, 0.1907], ["Ca", "2a", 0, 0, 0.372], ["H", "4c", 0.3194, 0.1211, 0.3649], ["H", "4c", 0.3147, 0.6475, 0.7686], ["B", "2a", 0, 0, 0.7206], ["B", "2b", 0.5, 0, 0.9676], ["B", "4c", 0.0714, 0.7484, 0.608], ["B", "4c", 0.1821, 0.225, 0.752], ["B", "4c", 0.3165, 0.7231, 0.4516], ["B", "4c", 0.4304, 0.2399, 0.0945], ["O", "4c", 0.0665, 0.1811, 0.1611], ["O", "4c", 0.0976, 0.5976, 0.1191], ["O", "4c", 0.1016, 0.0932, 0.8077], ["O", "4c", 0.1779, 0.6606, 0.5354], ["O", "4c", 0.2193, 0.1753, 0.3747], ["O", "4c", 0.2441, 0.6685, 0.8481], ["O", "4c", 0.3257, 0.1752, 0.6744], ["O", "4c", 0.3944, 0.0925, 0.0641], ["O", "4c", 0.399, 0.5996, 0.3815], ["O", "4c", 0.4277, 0.6935, 0.051]], "relaxed_in": "r²SCAN", "starting_structure": "a calculated one from the Materials Project"}, "ground_state": {"method": "r²SCAN", "program": "our DFT code", "energy_above_hull_meV_per_atom": 2, "magnetic_order": "none"}, "notes_on_the_results": {"notes": ["The limits are from vacancies of Li, Ca, H, B and O; interstitial Li, Ca, H, B and O; the antisites O on Li, O on Ca, O on H, O on B, Li on O, Ca on O, Ca on Li, H on O, B on O, B on Li, B on H, Li on Ca, H on Ca and H on B. Of the sites of B and O, only three each were calculated. Net charges are in brackets, with any spin. With its electrons paired, each is taken at its usual charges, or, if it has none, at growing charges of both signs, up to one that is too great for it, and beyond 4 only as far as its ions' full charges lead. Unpaired electrons are tried where one of those states has a level for them. A listed state needn't be the defect's stable one anywhere in the gap, and at a high charge may include carriers that the host traps beside it. The supercell has 156 atoms, and its images lie 12.1 Å apart. There, at one mean-value k-point, away from Γ, VASP relaxed 206 defect structures with PBEsol, and then, with r²SCAN, each defect's best at each charge that it held. A relaxation stops, often at its first step in the second functional, once it is predicted to gain under 4 meV more in the first or 8 meV in the second, and that gain is counted. One that runs out of steps may have up to 50 meV left. The size correction (after Kumagai and Oba) uses a static permittivity of 6.5 to 8.6 by axis.", "Aligned by the mean electrostatic potential, HSE06's valence-band top lies 0.86 eV below r²SCAN's, and its conduction-band bottom 0.39 eV above r²SCAN's, whose gap is 5.60 eV with the supercell's settings. HSE06 can make a gap this wide too narrow, and both limits too hopeful. In our tests the limits were up to 0.7 eV too hopeful in main-group oxides and nitrides, and the gaps fell shortest in salts, while those of titanates and a tantalate were about right. The chemical potentials are bounded by the crystal's competing phases, calculated in our DFT code with r²SCAN at 0 K, and by H₂ and O₂ at 1000 K and 1 bar, with free energies from CODATA and the NIST-JANAF tables. Any lower form of its own formula is ignored. These energies put the crystal 2 meV per atom above its competing phases of other formulas, which is within the functional's error, so it is taken as level with them, which narrows the chemical potentials' range or fixes them.", "p-type limit: not settled, since a calculation gave no energy for interstitial Ca (2+), interstitial H (+), interstitial B (3+) and B on H (2+) and the atoms didn't settle around one form of the O vacancy (2+), one form of interstitial Li (+) and one form of Li on O (3+), which might pin first. The structures that did settle put it at 1.40 eV or more, counted from the valence-band top into the gap. With the Fermi level at that value, Ca on Li (+) costs nothing. This is with chemical potentials, counted from the elements at 0 K, of −3.24 eV for Li, −6.45 eV for Ca, −1.08 eV for H, −4.89 eV for B and −1.10 eV for O, in equilibrium with O₂ gas at 1000 K and 1 bar, solid CaB₃O₅(OH) from the Materials Project, solid Ca₂B₈O₁₃(OH)₂ from the Materials Project, solid CaB₃O₄(OH)₃ from the Materials Project and solid Li₃B₅O₈(OH)₂ from the Materials Project.", "In that growth, with the Fermi level at the valence-band top, the formation energies, in the order in which the donors would pin it, are −1.40 eV for Ca on Li (+), −1.04 eV for interstitial Li (+), −1.69 eV for B on Li (2+), −2.43 eV for Li on O (3+), −1.43 eV for the O vacancy (2+), 0.74 eV for B on O (3+), 1.83 eV for Li on O (2+, spin 1/2), 0.93 eV for H on O (+), 1.20 eV for O on H (+, spin 1), 1.84 eV for the O vacancy (+, spin 1/2), 2.07 eV for Li on O (+), 4.26 eV for B on O (2+, spin 1/2), 3.30 eV for O on Li (+), 4.68 eV for O on B (+) and 6.30 eV for B on O (+). For Ca on O (2+) there is only a rough estimate from PBEsol, by which it would pin the Fermi level later. Ca on Li (+) has 5 O at 2.17 to 2.51 Å, where Li had 5 O at 1.94 to 2.47 Å, and lies 0.4 Å off the site.", "n-type limit: not settled, since a calculation gave no energy for H on B (2−), which might pin first. The structures that did settle put it at 3.18 eV or more, counted from the conduction-band bottom into the gap. With the Fermi level at that value, Li on Ca (−) costs nothing. This is with chemical potentials, counted from the elements at 0 K, of −2.87 eV for Li, −5.70 eV for Ca, −0.71 eV for H, −3.77 eV for B and −1.84 eV for O, in equilibrium with H₂ gas at 1000 K and 1 bar, solid CaB₃O₅(OH) from the Materials Project, solid Ca₂B₈O₁₃(OH)₂ from the Materials Project, solid CaB₃O₄(OH)₃ from the Materials Project and solid Li₃B₅O₈(OH)₂ from the Materials Project.", "In that growth, with the Fermi level at the conduction-band bottom, the formation energies, in the order in which the acceptors would pin it, are −3.18 eV for Li on Ca (−), −5.89 eV for the Ca vacancy (2−), −2.90 eV for the Li vacancy (−), −2.73 eV for H on Ca (−), −2.66 eV for the H vacancy (−), −5.30 eV for interstitial O (2−), −7.20 eV for O on Li (3−), −5.70 eV for the B vacancy (3−), −3.67 eV for O on Li (2−, spin 1/2), −5.26 eV for O on Ca (3−, spin 1/2), −1.36 eV for interstitial O (−, spin 1/2), −1.31 eV for interstitial H (−), −2.27 eV for O on Ca (2−), −2.49 eV for O on B (3−), −0.17 eV for O on H (−), 0.14 eV for O on B (2−, spin 1/2), 0.12 eV for the Ca vacancy (−, spin 1/2), 1.78 eV for Li on O (3−), 0.80 eV for O on Li (−), 2.59 eV for Li on O (2−, spin 1/2), 1.32 eV for O on Ca (−, spin 1/2), 5.25 eV for B on O (3−), 5.96 eV for B on O (2−, spin 1/2), 3.26 eV for O on B (−), 4.85 eV for Li on O (−) and 6.32 eV for B on O (−). For a lower form of the B vacancy (3−), a lower form of O on B (3−), O on B (5−), a lower form of Li on O (−), a lower form of Li on O (3−), Ca on O (2−) and Ca on O (4−) there is only a rough estimate from PBEsol, by which each would pin the Fermi level later. Li on Ca (−) has 5 O at 2.06 to 2.71 Å and 2 H at 2.32 to 2.43 Å, where Ca had 8 O at 2.38 to 2.59 Å and 2 H at 2.85 Å (of which 3 O are now 2.96 to 3.19 Å away), and lies 0.6 Å off the site, and one H atom has moved 0.9 Å towards the defect's site.", "O on Li (3+), O on Li (2+), O on Ca (4+), O on H (3+), O on H (2+), O on B (3+), O on B (2+), B on O (5+) and B on O (4+) are left out, since each doesn't hold that charge here, and takes electrons from the valence band or from distant atoms. O on H (3−) and O on H (2−) are left out, since each doesn't hold that charge here, and gives electrons to the conduction band or to distant atoms. O on Ca (2+), O on Ca (3+), Ca on O (4+), the B vacancy (2−) and O on Ca (4−) are left out, since each gave no energy, so a limit may in truth lie deeper in the gap. Whether a defect holds a charge was tested only in PBEsol or r²SCAN, so a state that is left out might be held with the Fermi level between r²SCAN's band edge and HSE06's. One of the runs for each of O on Li (+), O on Li (3+), O on Ca (4+), O on H (+, spin 1), O on B (+), O on B (3+), Li on O (3+), Ca on O (2+), B on O (3+), B on O (5+), O on Li (−), O on Li (3−), O on Li (2−, spin 1/2), O on H (−), O on H (3−), O on B (−), O on B (3−), O on B (5−), Li on O (−), Li on O (3−), Ca on O (2−), Ca on O (4−) and B on O (3−) gave no usable energy, so a cheaper form may have been missed. A hole or an electron in a wide orbital that is made of a band's own states is taken to move with that band's edge from r²SCAN to HSE06. The formation energies above include that change, which is 0.86 eV for the Ca vacancy (−, spin 1/2)."]}, "run_times": {"this_property": ["Our DFT code, r²SCAN single point (78 atoms, 3×3×3 k-mesh): 28 s on 16 vCPUs (Intel Xeon).", "Our DFT code, HSE06 single point (78 atoms, 8 k-points): 5.0 min on 16 vCPUs (Intel Xeon).", "Our DFT code, r²SCAN single point with band energies (78 atoms, 36 k-points, bands at 4 k-points): 17 s on 16 vCPUs (AMD EPYC).", "Our DFT code, r²SCAN DFPT Γ-point phonons, permittivity and Born charges with their ground state (78 atoms, 3×3×3 k-mesh, further k-points of its own for the field's response): 13 min on 16 vCPUs (Intel Xeon).", "pydefect, finite-size charge corrections, 187 runs: 1 to 5 s each on 4 vCPUs, summing to 7.1 min.", "Our DFT code, r²SCAN DFPT permittivity and Born charges with their ground state (78 atoms, 3×3×3 k-mesh, further k-points of its own for the field's response): 55 s on 16 vCPUs (Intel Xeon).", "Our DFT code, RPA@r²SCAN dielectric matrix at one q-point with its ground state (78 atoms, 1 k-point, 2,836 empty bands, 100 eV screening cutoff): 94 s on 16 vCPUs (AMD EPYC).", "Our DFT code, DD-RSH-CAM single point (78 atoms, 8 k-points): 6.0 min on 16 vCPUs (Intel Xeon).", "Its runs, timed or not, include those on the perfect crystal, and any on an element, but not those behind its hull of competing phases."]}}